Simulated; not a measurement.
{"formula": "Rb3LiTl2F9", "space_group": "P-3m1", "property": "Bader charges", "method": {"name": "r²SCAN, with Bader's analysis of the density", "program": "our DFT code", "known_error": "In our tests on over 100 crystals, our DFT code's and VASP's mean charges of an element differed by 0.01 e in the median, and by about 0.3 e at most, in perchlorates, where our DFT code's match a calculation with all the electrons."}, "notes": ["A Bader charge is not an oxidation state: in a salt it's usually smaller, and in an alloy it also counts how the atoms share the space.", "Our own script averages the atoms' charges, and gives any maximum of the density on a bond between two like atoms of a non-metal or metalloid to those atoms.", "Electrons between the atoms, as in an electride, count as an atom's unless the density has a maximum there.", "The values leave out spin–orbit coupling."], "caution": "The crystal's structure or ground state is in some doubt; see the notes after the results.", "structure": {"cell": {"a": 6.159, "c": 7.661}, "sites": [["Rb", "1a", 0, 0, 0], ["Rb", "2d", "1/3", "2/3", 0.3461], ["Li", "1b", 0, 0, 0.5], ["Tl", "2d", "1/3", "2/3", 0.8139], ["F", "3e", 0.5, 0, 0], ["F", "6i", 0.159, 0.841, 0.6581]], "relaxed_in": "r²SCAN", "starting_structure": "a calculated one from the Alexandria database"}, "values": {"mean_charges_e": {"Rb": 0.91, "Li": 0.93, "Tl": 1.63, "F": -0.77}, "mean_basin_volumes_Å3": {"Rb": 25.1, "Li": 3.2, "Tl": 16.5, "F": 15.6}}, "ground_state": {"method": "r²SCAN", "program": "our DFT code", "energy_above_hull_meV_per_atom": 68, "magnetic_order": "none"}, "notes_on_the_results": {"notes": ["The remaining notes are on the crystal's structure and ground state.", "The ground state's Fermi level lies about 1.1 eV above a gap of about 2.5 eV, with 1 electron between them for every 15 atoms.", "In our runs, under 1% of the halogen-rich crystals that began from a measured structure were metals without moments. So the real crystal may distort, split its valences or take moments, and have a gap, though HSE06 seldom opened one in such a metal's own structure."]}, "run_times": {"this_property": ["Our DFT code, r²SCAN single point with Bader charges (15 atoms, 448 k-points): 14 s on 16 vCPUs (Intel Xeon)."]}}